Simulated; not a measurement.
{"material": "amorphous Si₆₀Al₂₇B₁₃ oxide", "family": "silicate glasses and oxynitrides", "design": {"base": "Si", "second": "Al", "second_percent": 27, "third": "B", "third_percent": 13, "fourth": null, "fourth_percent": 0, "nitrogen": 0}, "nominal_atomic_percent": {"Al": 9.64, "B": 4.64, "O": 64.29, "Si": 21.43}, "method": "One cell of this glass, which learned potentials quenched from the melt and DFT then relaxed. One cell's values scatter about the glass's. Springs kept the hot anions from pairing. So fast a quench leaves more disorder than a real glass has, and the composition may really crystallise or unmix. VASP then calculated the cells in r²SCAN+rVV10 at one k-point, without spin. A cell counts as relaxed if no force is over 0.15 eV/Å. A learned potential proposes how the ions follow a strain or a field, and directions in which it slides are pinned. That can leave one cell's modulus a fifth too high. The moduli are Voigt's averages, an upper bound. Neighbours are counted within 1.32 times the cation's usual distance to its three nearest anions, and their means are over the cations. The mean bond length averages each kind of bond's median. The formation energy is from the elements' crystals and molecules, whose runs had their own cutoff and k-meshes, with no correction. The electrons' responses are plain r²SCAN's. The spectrum is of independent electrons on a finer mesh, with the empty bands raised by HSE06's shift. Tauc's line is fitted where α is 30,000 to 200,000 per cm, and no gap is given where it ends well below the cells' lowest transitions. The index is at 633 nm, from ε∞ in a finite field, with that spectrum's dispersion.", "check_against_measurements": {"summary": "Against measurements on dense films and bulk glasses of oxides and oxynitrides, this method's mean error, and its root-mean-square error in a change, were: density 1% low and 5% (45 cases); Young's modulus 18% low and 21% (29 cases); index 1% high and 3% (34 cases); dielectric constant κ 3% low and 37% (76 cases); Tauc gap 13% low and 23% (31 cases, and 1 with no value). Over amorphous materials of all sorts, they were 1% high and 2% for 50 bond lengths, and 1% high and 13% for 53 coordination numbers. No formation energy or thermal conductivity was compared.", "properties": {"density": {"bar": "met", "least_change_taken_as_resolved": "12%"}, "Young's modulus": {"bar": "missed, with an error in a change of 21% (23% among films), against a bar of 11% and 64% for predicting no change", "least_change_taken_as_resolved": "26%"}, "refractive index": {"bar": "missed, with an error in a change of 4.1% among films, against a bar of 3.5% and 19% for predicting no change", "least_change_taken_as_resolved": "7%"}, "dielectric constant κ": {"bar": "missed, with an error in a change of 37% (45% among films), against a bar of 15% and 90% for predicting no change", "least_change_taken_as_resolved": "45%"}, "Tauc gap": {"bar": "missed, with an error in a change of 23%, against a bar of 9% and 39% for predicting no change", "least_change_taken_as_resolved": "26%"}, "mean bond length": {"bar": "missed, with an error in a change of 2.7% among films, against a bar of 2% and 22% for predicting no change", "least_change_taken_as_resolved": "4%"}, "mean coordination number": {"bar": "missed, with an error in a change of 13% (15% among films), against a bar of 10% and 69% for predicting no change", "least_change_taken_as_resolved": "17%"}}}, "atoms_in_the_cell": {"Al": 10, "B": 4, "O": 63, "Si": 21}, "density_g_per_cm3": 2.38, "youngs_modulus_gpa": 71.783, "mean_coordination": 3.943, "mean_bond_length_angstrom": 1.637, "formation_energy_ev_per_atom": -2.953, "static_dielectric_constant": 4.726, "refractive_index": 1.512, "tauc_gap_ev": 6.75, "bulk_modulus_gpa": 49.145, "shear_modulus_gpa": 28.563, "electronic_dielectric_constant": 2.259, "hse06_gap_between_levels_at_gamma_ev": 6.177, "failures": [], "structure_from_the_learned_potential": {"cubic_cell_side_angstrom": 11.009, "positions_angstrom": {"Al": [[3.694, 8.272, 6.737], [6.067, 9.485, 10.321], [10.333, 1.452, 3.976], [5.465, 4.032, 8.714], [2.512, 5.341, 7.959], [10.23, 7.875, 0.523], [1.546, 8.935, 8.844], [2.519, 0.252, 8.285], [0.912, 10.828, 0.104], [1.117, 2.857, 7.506]], "B": [[7.913, 6.814, 1.286], [3.576, 4.56, 10.337], [6.661, 8.049, 7.025], [7.416, 5.225, 10.425]], "O": [[5.401, 8.454, 6.815], [8.194, 4.252, 6.674], [8.852, 7.711, 1.513], [4.173, 4.307, 4.864], [0.372, 7.939, 8.16], [10.288, 6.771, 10.231], [7.158, 5.074, 9.014], [6.292, 10.707, 8.876], [7.643, 8.976, 7.344], [5.985, 2.387, 8.899], [3.388, 5.975, 10.58], [4.954, 0.932, 6.995], [7.774, 9.254, 10.506], [7.527, 0.613, 6.736], [8.995, 10.73, 8.769], [1.151, 1.461, 0.49], [2.709, 3.715, 0.053], [3.209, 7.735, 5.137], [8.936, 2.774, 1.683], [4.899, 6.573, 3.439], [2.442, 8.258, 10.356], [5.518, 2.106, 0.707], [1.661, 4.883, 4.087], [7.352, 4.081, 0.163], [0.574, 0.575, 4.781], [5.036, 4.329, 10.543], [0.909, 5.421, 8.545], [3.622, 4.335, 8.853], [4.523, 0.686, 2.683], [7.056, 6.734, 6.952], [1.382, 2.528, 9.146], [2.398, 2.431, 4.661], [7.243, 6.274, 2.333], [5.512, 4.499, 7.037], [10.238, 4.703, 5.065], [5.45, 10.47, 0.554], [10.382, 5.083, 2.398], [10.517, 3.004, 7.047], [7.125, 0.809, 2.192], [5.546, 4.304, 2.172], [5.892, 0.006, 4.787], [2.17, 4.147, 6.616], [3.315, 6.995, 8.12], [10.381, 9.684, 10.933], [6.597, 4.956, 4.518], [1.929, 9.972, 1.193], [4.693, 9.19, 3.554], [9.167, 2.318, 4.941], [2.758, 9.536, 7.639], [0.087, 2.952, 3.084], [9.443, 6.115, 7.903], [6.174, 2.553, 5.343], [9.694, 0.508, 2.691], [3.197, 10.943, 4.876], [1.954, 1.27, 6.914], [3.028, 7.77, 2.268], [0.68, 7.627, 1.366], [1.276, 10.597, 9.373], [3.845, 0.719, 9.276], [7.599, 6.431, 10.962], [0.066, 3.699, 0.271], [5.066, 8.117, 9.881], [8.793, 0.684, 0.163]], "Si": [[8.958, 10.313, 10.355], [2.024, 0.975, 5.253], [10.31, 3.601, 1.665], [5.646, 0.713, 1.513], [5.887, 3.652, 0.749], [9.476, 3.526, 5.954], [2.638, 3.972, 5.02], [8.621, 1.155, 1.708], [4.537, 10.721, 3.962], [3.893, 7.793, 3.655], [10.763, 6.551, 8.738], [5.668, 4.079, 5.513], [3.699, 7.313, 9.784], [7.676, 10.489, 7.87], [1.379, 2.85, 10.724], [5.246, 1.025, 8.598], [2.031, 8.394, 1.189], [0.112, 4.54, 3.75], [6.065, 5.539, 3.106], [6.184, 1.073, 5.93], [7.98, 5.581, 7.592]]}}, "structure_relaxed_by_dft": {"cubic_cell_side_angstrom": 11.007, "positions_angstrom": {"Al": [[3.671, 8.262, 6.728], [6.063, 9.487, 10.307], [10.332, 1.435, 3.96], [5.47, 4.041, 8.723], [2.504, 5.328, 7.968], [10.236, 7.886, 0.531], [1.538, 8.93, 8.844], [2.512, 0.242, 8.285], [0.905, 10.832, 0.105], [1.125, 2.832, 7.499]], "B": [[7.912, 6.833, 1.287], [3.574, 4.56, 10.348], [6.649, 8.039, 7.011], [7.42, 5.233, 10.424]], "O": [[5.376, 8.414, 6.807], [8.197, 4.231, 6.679], [8.852, 7.735, 1.514], [4.174, 4.318, 4.876], [0.364, 7.926, 8.17], [10.288, 6.769, 10.252], [7.154, 5.072, 9.017], [6.292, 10.714, 8.87], [7.616, 8.989, 7.324], [5.979, 2.394, 8.925], [3.372, 5.978, 10.58], [4.955, 0.964, 6.996], [7.77, 9.248, 10.483], [7.531, 0.644, 6.745], [9.004, 10.722, 8.756], [1.129, 1.467, 0.496], [2.712, 3.705, 0.063], [3.189, 7.731, 5.124], [8.932, 2.775, 1.668], [4.887, 6.561, 3.437], [2.434, 8.258, 10.353], [5.519, 2.112, 0.717], [1.664, 4.879, 4.081], [7.354, 4.089, 0.168], [0.578, 0.573, 4.768], [5.037, 4.348, 10.562], [0.911, 5.411, 8.571], [3.631, 4.337, 8.855], [4.525, 0.677, 2.689], [7.071, 6.73, 6.951], [1.388, 2.526, 9.142], [2.403, 2.429, 4.667], [7.233, 6.292, 2.328], [5.53, 4.504, 7.046], [10.238, 4.687, 5.069], [5.455, 10.474, 0.545], [10.374, 5.084, 2.393], [10.525, 2.978, 7.032], [7.129, 0.807, 2.188], [5.559, 4.298, 2.19], [5.9, 0.008, 4.799], [2.166, 4.139, 6.621], [3.29, 6.993, 8.119], [10.379, 9.686, 10.933], [6.61, 4.972, 4.526], [1.93, 9.982, 1.188], [4.706, 9.179, 3.562], [9.164, 2.306, 4.92], [2.752, 9.527, 7.639], [0.084, 2.949, 3.078], [9.438, 6.088, 7.93], [6.178, 2.566, 5.326], [9.71, 0.504, 2.654], [3.208, 10.935, 4.886], [1.954, 1.255, 6.914], [3.061, 7.782, 2.238], [0.686, 7.64, 1.373], [1.273, 10.589, 9.376], [3.842, 0.7, 9.275], [7.598, 6.443, 10.958], [0.063, 3.707, 0.261], [5.058, 8.12, 9.876], [8.771, 0.686, 0.143]], "Si": [[8.955, 10.309, 10.342], [2.029, 0.967, 5.25], [10.309, 3.6, 1.659], [5.644, 0.714, 1.514], [5.892, 3.656, 0.759], [9.472, 3.503, 5.949], [2.64, 3.971, 5.023], [8.619, 1.155, 1.691], [4.549, 10.71, 3.971], [3.891, 7.789, 3.646], [10.757, 6.538, 8.756], [5.676, 4.093, 5.517], [3.693, 7.31, 9.777], [7.678, 10.496, 7.86], [1.376, 2.851, 10.722], [5.242, 1.034, 8.603], [2.039, 8.402, 1.18], [0.11, 4.544, 3.748], [6.07, 5.547, 3.112], [6.189, 1.091, 5.928], [7.976, 5.566, 7.592]]}}, "run_times": ["melt and quench on the learned potential PET-MAD-S 1.6, 6 runs (98 atoms): 4,303 to 10,274 s each on 4 vCPUs (AMD EPYC, Intel Xeon).", "r²SCAN+rVV10 relaxation in VASP, 6 runs (98 atoms): 198 to 722 s each on 16 vCPUs (AMD EPYC, Intel Xeon).", "r²SCAN response to a field in VASP, 3 runs (98 atoms): 831 to 1,551 s each on 16 vCPUs (AMD EPYC, Intel Xeon).", "r²SCAN+rVV10 force constants in VASP, 3 runs (98 atoms): 342 to 700 s each on 16 vCPUs (AMD EPYC, Intel Xeon).", "r²SCAN+rVV10 elastic constants in VASP, 5 runs (98 atoms): 583 to 1,071 s each on 16 vCPUs (AMD EPYC, Intel Xeon).", "HSE06 levels in VASP, 3 runs (98 atoms): 135 to 148 s each on 16 vCPUs (AMD EPYC).", "r²SCAN optical spectrum in VASP, 3 runs (98 atoms): 440 to 607 s each on 16 vCPUs (AMD EPYC, Intel Xeon).", "r²SCAN response to a field in VASP (again, by damped steps, as the Born charges had missed their sum rule) (98 atoms): 1,138 s on 16 vCPUs (Intel Xeon)."]}